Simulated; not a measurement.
{"formula": "RbSbB2O6", "space_group": "Pmn2_1", "property": "Mössbauer parameters", "of": {"nucleus": "121Sb"}, "method": {"name": "r²SCAN", "program": "dft", "known_error": "In our tests its isomer shifts missed 16 measured ones by 0.5 mm/s on average, and its quadrupole couplings missed 83 measured ones of various elements, three of them Sb's, by 10% in the median."}, "notes": ["The parameters are for atoms at rest. Velocities are for the γ ray of 37.13 keV. The coupling is eQVzz, for the ground level's tabulated quadrupole moment Q of −543 mb (Stone, IAEA, INDC(NDS)-0833, 2021).", "The isomer shift is against InSb, from the density at the nucleus by a straight line that is fitted to the measured shifts of 16 sites. In our tests that line put InSb itself at +0.47 mm/s, and not at zero. How well it ranks similar crystals hasn't been tested.", "Spin–orbit coupling is left out, which can move the gradients at and beside Sb. In our tests it moved some heavy elements' by next to nothing, and Bi's in Bi₂Se₃ by over half.", "The remaining notes are on the crystal's structure and ground state.", "The gap in r²SCAN is typically 20 to 30% too narrow, by our tests."], "caution": "The crystal's structure or ground state is in some doubt; see the notes after the results.", "structure": {"cell": {"a": 7.381, "b": 3.837, "c": 9.429}, "sites": [["Rb", "2a", 0, 0.0619, 0], ["Sb", "2a", 0, 0.3762, 0.4045], ["B", "4b", 0.1698, 0.5181, 0.6858], ["O", "2a", 0, 0.5459, 0.7502], ["O", "2a", 0, 0.8769, 0.4064], ["O", "4b", 0.1852, 0.356, 0.2561], ["O", "4b", 0.1928, 0.3862, 0.5527]], "relaxed_in": "r²SCAN", "starting_structure": "a calculated one from the Materials Cloud three-dimensional crystals database, as copied in the data set Massive Atomic Diversity"}, "values": {"sites": {"Sb": {"isomer_shift_mm_per_s": 9.96, "quadrupole_coupling_mm_per_s": 2.71, "Vzz_1e21_V_per_m2": -6.17, "asymmetry": 0.45, "Vzz_axis": "along b (towards a neighbouring O)"}}}, "ground_state": {"method": "r²SCAN", "program": "dft", "energy_above_hull_meV_per_atom": 25, "magnetic_order": "none"}, "notes_on_the_results": {"notes": ["By Löwdin's projections, Sb's valence shell holds 0.90 s and 1.71 p electrons, of which the p orbital along the axis of Vzz holds 0.56 electrons, and the two across it 0.57 each on average. These counts move charge from anions to cations, so they compare only between sites with like neighbours, and to about 0.03 electron. In our tests an imbalance of under 0.2 electron followed the gradient poorly. In a few test crystals an s electron was worth about −19 mm/s of shift, and a p electron +1.", "The remaining notes are on the crystal's structure and ground state.", "The crystal lies 25 meV per atom above another structure of this formula, a measured one (COD 7224085) in space group Cc."]}, "run_times": {"this_property": ["r²SCAN single point with electric field gradients (20 atoms, 144 k-points): 19 s on 4 vCPUs (AMD EPYC).", "r²SCAN single point (20 atoms, 144 k-points): 32 s on 4 vCPUs (AMD EPYC).", "Together these used 3.4 vCPU-minutes."]}}